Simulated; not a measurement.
{"formula": "CsMnIn2Br5", "space_group": "I4/mcm", "property": "effective masses", "method": {"name": "r²SCAN+U+rVV10 without spin–orbit coupling or phonons, as the bare bands' conductivity masses, averaged over each edge's carriers at 300 K", "program": "The DFT code and BoltzTraP2 26.3.1", "known_error": "We have no test on magnets, whose masses depend strongly on the functional and the U."}, "notes": ["A carrier's mass is the harmonic mean over directions.", "The distance to the next band is the least at one k-point, among the states within 0.1 eV of the edge.", "Spin–orbit coupling on its heavy atoms can change the masses markedly.", "Spin–orbit coupling splits a degenerate valence top, and can make the holes' density-of-states mass lighter.", "The moments are held in their order, which a real crystal may have lost at 300 K. Another order, even of nearly the same energy, can halve or double a heavy mass.", "These masses can depend strongly on the U, and with the same U two codes differed by a quarter in one of our tests. Real carriers in such a crystal may hop as small polarons, which are left out.", "Coordinates of k are in the reciprocal axes of the conventional cell.", "The remaining notes are on the crystal's structure and ground state.", "In our tests on five chlorides and bromides, the gap in r²SCAN with a U was up to 1.5 eV too narrow.", "r²SCAN+U+rVV10 can choose the wrong magnetic order, or give one to a crystal that really has none."], "values": {"electron_mass_mₑ": 0.9, "electron_masses_by_direction_mₑ": {"in the ab plane": 0.71, "along c": 1.9}, "electron_density_of_states_mass_mₑ": 0.91, "effective_density_of_conduction_states_at_300_K_per_cm3": 2.2e+19, "conduction_bottom_at": "zone-boundary point k = (0, 0, 1)", "distance_to_the_next_conduction_band_of_its_spin_eV": 0.28, "hole_mass_mₑ": 0.93, "hole_masses_by_direction_mₑ": {"in the ab plane": 0.64, "along c": 12}, "hole_density_of_states_mass_mₑ": 2.7, "effective_density_of_valence_states_at_300_K_per_cm3": 1.1e+20, "valence_top_at": "zone-boundary point k = (0, 0, 1)", "distance_to_the_next_valence_band_of_its_spin_eV": 0.0}, "structure": {"cell": {"a": 8.752, "c": 15.498}, "sites": [["Cs", "4a", 0, 0, 0.25], ["Mn", "4b", 0, 0.5, 0.25], ["In", "8h", 0.1576, 0.6576, 0], ["Br", "4c", 0, 0, 0], ["Br", "16l", 0.1568, 0.6568, 0.3524]], "relaxed_in": "r²SCAN+U+rVV10 (U = 1.7 eV on Mn)", "starting_structure": "a calculated one from the Alexandria database"}, "ground_state": {"method": "r²SCAN+U+rVV10", "program": "dft", "energy_above_hull_meV_per_atom": 42, "magnetic_order": "antiferromagnetic"}, "notes_on_the_results": {"notes": ["Two bands of one spin meet at the valence top, to within 5 meV."]}, "run_times": {"this_property": ["r²SCAN+U+rVV10 single point with band energies, 6 runs (18 atoms, 75 k-points, spin-polarised): from 46 s (bands at 18 k-points) to 3.3 min (bands at 320 k-points) on 16 vCPUs, summing to 12 min.", "BoltzTraP2, band interpolation and Boltzmann transport (18 atoms, 8 bands, 474 irreducible k-points): 7 s on 4 vCPUs (AMD EPYC).", "Together these used 3.1 vCPU-hours."]}}